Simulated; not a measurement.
{"property": "binding energies and charge levels of a defect pair", "host": "germanium", "formula": "Ge", "space_group": "Fd-3m", "defect": "In on a site of Ge next to N on a site of Ge", "symbol": "In_Ge–N_Ge", "method": "The defects' values and the gaps are calculated by DFT, and not measured. The main ones are the hybrid HSE06's, with r²SCAN's beside them where those were obtained. The program is the DFT code, a plane-wave PAW code, at 420 eV, with one mean-value k-point in each supercell. In every functional the cell is held at r²SCAN's lattice, and the host's sites and the distances between them are r²SCAN's. At each charge r²SCAN relaxed many starts in the small cell (sites, bonds made or broken, spins and random moves), and the best of those in the main cell. HSE06 then relaxed the best few at the charges that might be stable, with further starts where a carrier might settle on one atom. In the main cell the lowest states' energies add r²SCAN's change from that k-point to a 2×2×2 mesh. Charged cells have Kumagai and Oba's correction (Phys. Rev. B 89, 195205), by our own code, with the static permittivity. Band edges are the perfect crystal's in the same functional, a hybrid's from a coarse mesh plus r²SCAN's change to a fine one, and they aren't shifted to the measured gap. As a check of the size, r²SCAN's lowest structures were relaxed again in the large cell. There is no spin–orbit coupling, dispersion term or vibrational energy. Each run's spin is collinear and fixed. Open shells with no net spin were tried only on dangling bonds in a covalent crystal, or where some moments had turned over by themselves. Holes on separate anions were mostly tried only with parallel spins, so their net spin is undecided.", "known_error": "Against 60 measured levels of pairs, most of them in Si and none a deep one in an oxide, this method's HSE06 missed by 0.09 eV on average and by at most 0.42, so close levels or spins may be in the wrong order, and 14 of the 60 came out metastable or at or beyond a band's edge. Against 18 measured binding energies HSE06 missed by 0.21 eV on average and by at most 0.74, nearly always binding too strongly. Other functionals' values weren't checked against measurements. Levels in wide-gap oxides and nitrides are probably less sure, since they move with the share of exact exchange. The large cell moved about 95% of r²SCAN's levels and bindings by 0.09 eV or less, though it tends to move a layered host's further. Searching 61 defects again, with three times the random moves, found a lower state in HSE06 for 5 of them, by 0.2 to 0.5 eV, and at 7 of 183 stable charges.", "definitions": "The two parts are nearest neighbours of their kinds of site, and an interstitial lies beside its partner or on an atom beside it. A binding energy is the separate parts' energy less the pair's, so it's positive where they attract. At a fixed charge the parts share it in the cheapest way that their counted states allow, which may leave a hole (h⁺) or an electron (e⁻) to the crystal. At a given Fermi level each has its own stable charge, and electrons come and go at that level. A neutral defect is the lowest of its neutral state and its charged ones with their carriers given to the crystal, at the band's edge or self-trapped. Each charge has the lowest sites, shape and spin that were found for it, so a level may join states on unlike sites. Levels are thermodynamic. Stable charges, structures and unlabelled values are HSE06's. A level at or just beyond an edge is of a localised state, and may lie inside the real gap, above all where HSE06's is too narrow. Another functional's values are for the same charges, from its own valence band, and may lie outside its own gap. They're left out where no such state was obtained in it, or its lowest isn't counted. A state isn't counted if a carrier has over 30% of its weight spread on the far half of the atoms, so shallow, hydrogen-like levels are missing, and such a donor or acceptor shows as charged across the gap. Nor is one in which the host breaks down at an extreme charge, by joining its anions with more holes than the parts bring or by further atoms leaving their sites, though most that have a milder charge's shape do count, as do most pairs with v_O at +2. Such states weren't searched in full. A state's energy is its cell's less the perfect cell's, with its electrons exchanged at the valence band's top and no reservoir for its atoms. Its nearest atoms are in Å from its middle. An atom's moment is the spin in its share of the cell, which can be a neighbour's dangling bond's. A small v is a vacancy.", "notes_with_values_in_HSE06_unless_they_name_another_method": [], "band_gap_eV": {"HSE06": 0.75, "r2SCAN": 0.35}, "binding_energies": {"at_fixed_charge": [{"reaction": "In_Ge(-1) + N_Ge(+1) → In_Ge–N_Ge(0)", "binding_eV": {"HSE06": 1.32, "r2SCAN": 1.29, "r2SCAN_in_the_large_cell": 1.27}}, {"reaction": "In_Ge(-1) + N_Ge(0) → In_Ge–N_Ge(-1)", "binding_eV": {"HSE06": 0.98}}], "by_fermi_level_in_HSE06": [{"fermi_level": "the valence band's top", "reaction": "In_Ge(-1) + N_Ge(+1) → In_Ge–N_Ge(0)", "binding_eV": {"HSE06": 1.32}}, {"fermi_level": "mid-gap", "reaction": "In_Ge(-1) + N_Ge(0) → In_Ge–N_Ge(0) + e⁻", "binding_eV": {"HSE06": 1.25}}, {"fermi_level": "the conduction band's bottom", "reaction": "In_Ge(-1) + N_Ge(-1) → In_Ge–N_Ge(-1) + e⁻", "binding_eV": {"HSE06": 0.61}}], "between_neutral_defects_in_HSE06": {"binding_eV": {"HSE06": 1.63}, "with_their_carriers_in_the_crystal": ["In_Ge(-1)"]}, "further_apart_in_r2SCAN": {"charge": 0, "about": "Some pairings beyond nearest neighbours, on the nearest pair's kinds of site, each relaxed once at its spin, with no search. A negative energy means that it's bound more strongly.", "pairings": [{"sites_apart_Å": 4.01, "energy_above_the_nearest_pair_eV": {"r2SCAN": 0.96}}, {"sites_apart_Å": 4.71, "energy_above_the_nearest_pair_eV": {"r2SCAN": 1.2}}, {"sites_apart_Å": 5.68, "energy_above_the_nearest_pair_eV": {"r2SCAN": 1.15}}]}}, "stable_charges_in_HSE06": [0, -1], "charge_transition_levels": [{"transition": "(0/-1)", "above_valence_band_eV": {"HSE06": 0.64}, "below_conduction_band_in_HSE06_eV": 0.11}], "levels_at_or_just_beyond_an_edge_in_HSE06": [{"transition": "(-1/-2)", "above_valence_band_eV": {"HSE06": 0.77}, "below_conduction_band_in_HSE06_eV": -0.02}], "parts_alone": {"In_Ge": {"stable_charges_in_HSE06": [-1], "charge_transition_levels": []}, "N_Ge": {"stable_charges_in_HSE06": [1, 0, -1], "charge_transition_levels": [{"transition": "(+1/0)", "above_valence_band_eV": {"HSE06": 0.31, "r2SCAN": 0.06, "r2SCAN_in_the_large_cell": 0.13}, "below_conduction_band_in_HSE06_eV": 0.44}, {"transition": "(0/-1)", "above_valence_band_eV": {"HSE06": 0.38, "r2SCAN": 0.24, "r2SCAN_in_the_large_cell": 0.22}, "below_conduction_band_in_HSE06_eV": 0.37}]}}, "states": [{"method": "HSE06, with r²SCAN's change to the finer mesh in its energy", "charge": 0, "stable_for_fermi_levels_eV": [0.0, 0.64], "net_spin_μB": 0, "structure": "One N lies on a 4-fold site of Ge, with 3 Ge at 2.05 to 2.06 Å and 1 In at 2.35 Å. One In lies 0.34 Å from a 4-fold site of Ge, with 1 N at 2.35 Å and 3 Ge at 2.61 to 2.62 Å. Those two atoms are 2.35 Å apart.", "energy_eV": {"HSE06": 2608.33}, "of_which_Kumagai_Oba_correction_eV": 0, "nearest_atoms": ["N -0.68 -0.68 -0.68", "In 0.68 0.68 0.68", "Ge 0.62 -1.80 -1.80", "Ge -1.80 0.62 -1.80", "Ge -1.80 -1.80 0.63", "Ge 2.29 -0.61 2.28", "Ge -0.61 2.29 2.29", "Ge 2.29 2.29 -0.61"]}, {"method": "HSE06, with r²SCAN's change to the finer mesh in its energy", "charge": -1, "stable_for_fermi_levels_eV": [0.64, 0.75], "net_spin_μB": 1, "structure": "One N lies on a 4-fold site of Ge, with 3 Ge at 2.06 Å and 1 In at 2.32 Å. One In lies 0.36 Å from a 4-fold site of Ge, with 1 N at 2.32 Å and 3 Ge at 2.61 Å. Those two atoms are 2.32 Å apart. No atom near it has a moment of 0.1 μB.", "energy_eV": {"HSE06": 2608.972}, "of_which_Kumagai_Oba_correction_eV": 0.08, "nearest_atoms": ["N 0.67 0.67 -0.67", "In -0.67 -0.67 0.67", "Ge -0.65 1.78 -1.78", "Ge 1.79 -0.65 -1.79", "Ge 1.78 1.79 0.66", "Ge -2.28 -2.28 -0.60", "Ge -2.28 0.60 2.28", "Ge 0.60 -2.28 2.28"], "next_state_found": {"method": "HSE06, with r²SCAN's change to the finer mesh in its energy", "higher_by_eV": {"HSE06": 0.14}, "net_spin_μB": 1, "structure": "One N lies 0.44 Å from a 4-fold site of Ge, with 2 Ge at 1.93 Å and 1 In at 2.23 Å. One In lies 0.41 Å from a 4-fold site of Ge, with 1 N at 2.23 Å and 3 Ge at 2.62 Å. Those two atoms are 2.23 Å apart. Its largest moments, in μB, are 0.33 on Ge and 0.20 on N."}}, {"method": "HSE06, with r²SCAN's change to the finer mesh in its energy", "charge": -2, "stable_for_fermi_levels_eV": null, "net_spin_μB": 0, "structure": "One N lies 0.86 Å from a 4-fold site of Ge, with 2 Ge at 1.86 to 1.87 Å and 1 In at 2.18 Å. One In lies 0.49 Å from a 4-fold site of Ge, with 1 N at 2.18 Å and 4 Ge at 2.63 to 3.34 Å. Those two atoms are 2.18 Å apart.", "energy_eV": {"HSE06": 2609.738}, "of_which_Kumagai_Oba_correction_eV": 0.313}], "search": {"charges_tried": [-4, -3, -2, -1, 0, 1, 2], "r2SCAN_relaxations_in_the_small_cell": 418, "r2SCAN_relaxations_in_the_main_cell": 29, "HSE06_relaxations": 6}, "host_crystal": {"lattice": "relaxed in r²SCAN", "primitive_cell_Å": ["0.0000 2.8377 -2.8377", "-2.8373 -2.8377 0.0000", "0.0000 2.8377 2.8377"], "atoms_Å": ["Ge -2.1280 0.7094 -2.1283", "Ge -0.7093 2.1283 2.1283"], "static_permittivity_in_r2SCAN_xx_yy_zz": [17.6, 17.6, 17.6], "supercells": {"small": {"atoms": 64, "nearest_image_Å": 11.3}, "main": {"atoms": 216, "nearest_image_Å": 17.0, "matrix": [[3, 6, 3], [3, 0, 3], [3, 0, -3]], "k_point": [0.23, -0.23, -0.25]}, "large": {"atoms": 440, "nearest_image_Å": 23.7}}}, "run_times": ["search of many r²SCAN relaxations, four at a time, in the small cell, 11 runs (64 atoms): 621 to 2,859 s each on 16 vCPUs (AMD EPYC).", "r²SCAN relaxation, in the main cell: 79 s on 32 vCPUs (AMD EPYC).", "r²SCAN relaxation, in the main cell, 32 runs: 6 to 16 s each on one H100.", "HSE06 band edges, in the primitive cell (2 atoms): 10 s on 32 vCPUs (AMD EPYC).", "r²SCAN band edges, in the primitive cell, 2 runs (2 atoms): 6 to 20 s each on 32 vCPUs (AMD EPYC).", "HSE06 relaxation, in the main cell, 7 runs: 16 to 43 s each on one H100.", "r²SCAN single point, in the main cell on 2×2×2 k-points: 239 s on 32 vCPUs (AMD EPYC).", "r²SCAN single point, in the main cell on 2×2×2 k-points, 19 runs: 10 to 20 s each on one H100.", "r²SCAN single point, in the main cell, 5 runs: 5 to 8 s each on one H100.", "r²SCAN relaxation, in the large cell, 4 runs: 14 to 31 s each on one H100."]}